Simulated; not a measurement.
{"formula": "AcRu2Si2", "space_group": "I4/mmm", "property": "orbital make-up of the electronic states", "method": {"name": "r²SCAN, with Löwdin's projections of the states", "program": "our DFT code", "known_error": "In our tests on 61 crystals, our DFT code and VASP agreed within 0.05 eV on a centre and 1 point on a share nine times in ten, but another choice of orbitals often changes a share by 10 to 60% of itself, and typically moves a centre by 0.1 eV, or by 0.3 for an early metal's d and 0.7 for a metal's p."}, "notes": ["Our DFT code projects the states on free atoms' orbitals, made orthogonal by Löwdin's method, and our own script averages over energy, so counts and shares are approximate.", "A shell's centre is the mean energy of the middle 80% of its filled states, over all its element's atoms, and its marks are the means around their 10% and 90% points. Its count includes its share of the bonds, so a formally empty shell has one too.", "Energies are from the Fermi level, and states are counted down to −12 eV, or −17 for Ac 6d and Si 3p. A shell may have gaps between its marks, so its centre is a mean and needn't be a level. Weight in a distant band can pull a mark far out, and the centre too.", "Densities of states are of both spins, and are converged to about 5%, except beside narrow peaks and in dips. Those at the Fermi level are averaged over about 0.1 eV, so beside a steep edge they take in its tail.", "The rest of the states lies in shells that aren't named, such as most elements' outer s, or in no orbital, as between the atoms. Most metals' empty p shells aren't projected on, so their neighbours' counts and shares take in part of that weight.", "The d shell of Ac is wide enough to take in part of the neighbours' states, so its weight in the filled states and at the Fermi level can be too high.", "The f shell of Ac is empty in the free atom, so its count is mixed in from other states, and its weight in the filled states and at the Fermi level depends much on the projection.", "The values leave out spin–orbit coupling."], "values": {"filled_shells": {"Ac 6d": {"electrons_per_atom": 2.1, "centre_eV": -3.16, "lower_mark_eV": -8.3, "upper_mark_eV": -0.4}, "Ac 5f": {"electrons_per_atom": 0.5, "centre_eV": -3.23, "lower_mark_eV": -8.1, "upper_mark_eV": -0.6}, "Ru 4d": {"electrons_per_atom": 7.5, "centre_eV": -2.48, "lower_mark_eV": -4.9, "upper_mark_eV": -0.9}, "Si 3p": {"electrons_per_atom": 2.6, "centre_eV": -3.34, "lower_mark_eV": -5.8, "upper_mark_eV": -1.2}}, "states_at_the_fermi_level_per_eV_per_atom": 0.31, "mean_states_per_eV_per_atom_in_ranges_from_the_fermi_level": {"−1.5 to 0 eV": 0.74, "−0.3 to 0 eV": 0.42, "0 to 0.3 eV": 0.28, "0 to 1.5 eV": 0.37}, "shares_at_the_fermi_level_percent": {"Ru 4d": 44, "Ac 6d": 23, "Si 3p": 18, "Ac 5f": 5, "the rest": 11}, "states_at_the_fermi_level_per_eV_per_atom_of_its_element": {"Ac 6d": 0.35, "Ac 5f": 0.072, "Ru 4d": 0.34, "Si 3p": 0.14}}, "structure": {"cell": {"a": 4.262, "c": 10.462}, "sites": [["Ac", "2a", 0, 0, 0], ["Ru", "4d", 0, 0.5, 0.25], ["Si", "4e", 0, 0, 0.3503]], "relaxed_in": "r²SCAN", "starting_structure": "a calculated one from the Alexandria database"}, "ground_state": {"method": "r²SCAN", "program": "our DFT code", "energy_above_hull_meV_per_atom": 0, "magnetic_order": "none"}, "notes_on_the_results": {"notes": ["Within 1.5 eV of the Fermi level the density of states, per eV and atom and averaged over about 0.1 eV, is highest (1.22) at −0.95 eV. It stays above half of that from −2.53 to −0.73 eV, which reaches beyond those 1.5 eV. Within 1.5 eV of the Fermi level it is lowest (0.28) at +0.15 eV."]}, "run_times": {"this_property": ["Our DFT code, r²SCAN single point with density of states (5 atoms, 9×9×9 k-mesh, 17×17×17 k-mesh for the density of states): 52 s on 4 vCPUs (Intel Xeon)."]}}